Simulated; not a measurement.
{"formula": "HgBeTe2", "space_group": "I-42d", "property": "spin–orbit splittings at the band edges", "method": {"name": "r²SCAN with spin–orbit coupling", "program": "dft", "known_error": "In our tests on 11 semiconductors with no atom heavier than tellurium, r²SCAN's split-off energies were typically 5% under the measured ones (in Carrier and Wei, arXiv:cond-mat/0403409), while its gaps are usually too narrow, and its spin splittings have had only one test against measurement (Sakano et al., arXiv:1205.3005)."}, "notes": ["The bands, and so the gap, were made self-consistent with spin–orbit coupling, with no atom moved.", "Coordinates of k are in the reciprocal axes of the conventional cell.", "The remaining notes are on the crystal's structure and ground state.", "The gap in r²SCAN+rVV10 is typically 20 to 30% too narrow, by our tests.", "With spin–orbit coupling a gap in r²SCAN+rVV10 is usually too narrow, so it needn't be nearer the real one than the gap without."], "structure": {"cell": {"a": 6.126, "c": 11.809}, "sites": [["Hg", "4a", 0, 0, 0], ["Be", "4b", 0, 0, 0.5], ["Te", "8d", 0.302, 0.25, 0.125]], "relaxed_in": "r²SCAN+rVV10", "starting_structure": "a calculated one from the Alexandria database"}, "values": {"r²SCAN_gap_without_the_coupling_eV": 1.48, "r²SCAN_gap_with_the_coupling_eV": 1.2, "valence_top_at": "near k = (0.01, 0, 0)", "conduction_bottom_at": "Γ", "valence_split_off_energy_eV": 0.84, "valence_spin_splitting_meV": 7, "valence_spin_splitting_coefficient_α_eV_Å": 0.33, "conduction_spin_splitting_meV": 0, "conduction_spin_splitting_coefficient_α_eV_Å": 0.11}, "ground_state": {"method": "r²SCAN+rVV10", "program": "dft", "energy_above_hull_meV_per_atom": 13, "magnetic_order": "none"}, "notes_on_the_results": {"notes": ["Without the coupling, the valence edge at Γ has three levels within 60 meV. With it, the second pair of levels there lies 30 meV lower than the first, and the third 860 meV lower. That fits one threefold level which the crystal field has split, with a split-off energy of 844 meV, though the levels' orbitals weren't examined.", "Without the coupling, the conduction edge isn't a threefold level that lies clear of the other bands, so it gets no split-off energy.", "Spins at the valence edge: the band's two branches lie 7.2 meV apart. The edge lies 0.011 Å⁻¹ from Γ, where time reversal makes them meet, and 2.0 meV higher than the band there. Near Γ they part by 2αk, with a linear coefficient α of 0.33 eV Å across [0 0 1] and next to nothing along it. The spins turn the opposite way to k as k goes round the point, in Dresselhaus's pattern. Their component along any one axis makes up at most 50% of their squared length, with each direction of k weighted by its splitting squared.", "Spins at the conduction edge: the band's two branches lie within 1 meV of each other. Near Γ they part by 2αk, with a linear coefficient α of 0.11 eV Å across [0 0 1] and next to nothing along it. The two branches carry next to no spin. What they have is about 1% of a full spin, and its share on one axis, 50%, doesn't count."]}, "run_times": {"this_property": ["r²SCAN single point, 2 runs (8 atoms): 12 s (75 k-points) and 16 s (200 k-points) on 4 vCPUs.", "r²SCAN single point with band energies, 2 runs (8 atoms, 75 k-points): 12 s (bands at 19 k-points) and 24 s (bands at 50 k-points) on 4 vCPUs.", "r²SCAN+SOC single point with band energies (8 atoms, 75 k-points, with a search for the band edges): 2.0 min on 16 vCPUs (Intel Xeon).", "Together these used 36 vCPU-minutes."]}}